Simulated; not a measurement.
{"formula": "La6CoTe2", "space_group": "P-62m", "property": "Bader charges", "method": {"name": "r²SCAN+rVV10, with Bader's analysis of the density", "program": "our DFT code", "known_error": "In our tests on over 100 crystals, our DFT code's and VASP's mean charges of an element differed by 0.01 e in the median, and by about 0.3 e at most, in perchlorates, where our DFT code's match a calculation with all the electrons."}, "notes": ["Sites are numbered by element in the order of the structure's list, and are given only where an element's atoms differ by 0.05 e or more.", "A Bader charge is not an oxidation state: in a salt it's usually smaller, and in an alloy it also counts how the atoms share the space.", "Our own script averages the atoms' charges, and gives any maximum of the density on a bond between two like atoms of a non-metal or metalloid to those atoms.", "Electrons between the atoms, as in an electride, count as an atom's unless the density has a maximum there.", "The values leave out spin–orbit coupling."], "caution": "The crystal's structure or ground state is in some doubt; see the notes after the results.", "values": {"mean_charges_e": {"La": 0.77, "Co": -1.63, "Te": -1.51}, "charges_of_unlike_sites_e": {"La1": 0.84, "La2": 0.7}, "mean_basin_volumes_Å3": {"La": 28.2, "Co": 24.9, "Te": 36.8}}, "structure": {"cell": {"a": 8.778, "c": 4.016}, "sites": [["La", "3f", 0.4154, 0, 0], ["La", "3g", 0.7668, 0, 0.5], ["Co", "1a", 0, 0, 0], ["Te", "2d", "1/3", "2/3", 0.5]], "relaxed_in": "r²SCAN+rVV10", "starting_structure": "a calculated one from the Alexandria database"}, "ground_state": {"method": "r²SCAN+rVV10", "program": "our DFT code", "energy_above_hull_meV_per_atom": 37, "magnetic_order": "antiferromagnetic", "kind_of_order_is_decided_in_this_method": false}, "notes_on_the_results": {"notes": ["The remaining notes are on the crystal's structure and ground state.", "The magnetic order is undecided, since the lowest states are too close to rank with confidence. DFT often gives a metal weak moments that the real one lacks, so this one's may not be real.", "In its magnetic order, a distortion strains the crystal by up to 0.2% and shifts atoms by up to 0.03 Å, which is averaged out in the structure that is given."]}, "run_times": {"this_property": ["Our DFT code, r²SCAN+rVV10 single point with Bader charges (18 atoms, 216 k-points, spin-polarised): 8.7 min on 16 vCPUs (AMD EPYC)."]}}